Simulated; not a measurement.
{"formula": "C20H17N3", "space_group": "P2_1", "property": "orbital make-up of the electronic states", "method": {"name": "r²SCAN+rVV10, with Löwdin's projections of the states", "program": "our DFT code", "known_error": "In our tests on 61 crystals, our DFT code and VASP agreed within 0.05 eV on a centre and 1 point on a share nine times in ten, but another choice of orbitals often changes a share by 10 to 60% of itself, and typically moves a centre by 0.1 eV, or by 0.3 for an early metal's d and 0.7 for a metal's p."}, "notes": ["Our DFT code projects the states on free atoms' orbitals, made orthogonal by Löwdin's method, and our own script averages over energy, so counts and shares are approximate.", "A shell's centre is the mean energy of the middle 80% of its filled states, over all its element's atoms, and its marks are the means around their 10% and 90% points. Its count includes its share of the bonds, so a formally empty shell has one too.", "What a shell has below the lowest energy that is counted, as in the 2s bands of N, O and F, is left out, so its count can be short.", "Energies are from the valence-band top, and states are counted down to −12 eV. A shell may have gaps between its marks, so its centre is a mean and needn't be a level. Weight in a distant band can pull a mark far out, and the centre too.", "The shares of the highest filled and the lowest empty state are means over any states that are degenerate with them. Those within 0.3 eV can differ, since a flatter band nearby can outweigh that state.", "The rest of the states lies in shells that aren't named, such as most elements' outer s, or in no orbital, as between the atoms."], "caution": "The crystal's structure or ground state is in some doubt; see the notes after the results.", "structure": {"cell": {"a": 10.008, "b": 6.862, "c": 10.301, "beta": 91.29}, "sites": [["C", "2a", 0.0117, 0, 0.2679], ["C", "2a", 0.0112, 0.0401, 0.5063], ["C", "2a", 0.0186, 0.9892, 0.7472], ["C", "2a", 0.0808, 0.0497, 0.3855], ["C", "2a", 0.0827, 0.993, 0.1517], ["C", "2a", 0.0795, 0.0167, 0.6262], ["C", "2a", 0.1329, 0.5457, 0.5038], ["C", "2a", 0.192, 0.4052, 0.8548], ["C", "2a", 0.1973, 0.4949, 0.6239], ["C", "2a", 0.2159, 0.0423, 0.1501], ["C", "2a", 0.214, 0.5982, 0.399], ["C", "2a", 0.2157, 0.1076, 0.3781], ["C", "2a", 0.2192, 0.9958, 0.6451], ["C", "2a", 0.2412, 0.5859, 0.9278], ["C", "2a", 0.2828, 0.105, 0.2631], ["C", "2a", 0.3253, 0.5371, 0.0487], ["C", "2a", 0.3378, 0.4796, 0.6291], ["C", "2a", 0.351, 0.5869, 0.4072], ["C", "2a", 0.4126, 0.5215, 0.5222], ["C", "2a", 0.4501, 0.4195, 0.0193], ["H", "2a", 0.033, 0.9575, 0.0608], ["H", "2a", 0.1238, 0.3204, 0.9134], ["H", "2a", 0.1544, 0.6726, 0.9545], ["H", "2a", 0.1678, 0.6518, 0.3102], ["H", "2a", 0.2666, 0.0378, 0.0582], ["H", "2a", 0.2666, 0.1622, 0.4641], ["H", "2a", 0.264, 0.458, 0.1177], ["H", "2a", 0.2731, 0.3068, 0.8309], ["H", "2a", 0.2997, 0.6756, 0.8617], ["H", "2a", 0.3538, 0.6742, 0.0961], ["H", "2a", 0.3853, 0.1563, 0.2605], ["H", "2a", 0.389, 0.437, 0.718], ["H", "2a", 0.4113, 0.6263, 0.3253], ["H", "2a", 0.4253, 0.2713, 0.9888], ["H", "2a", 0.4828, 0.9092, 0.8957], ["H", "2a", 0.4798, 0.0058, 0.4723], ["H", "2a", 0.5056, 0.4862, 0.9405], ["N", "2a", 0.0183, 0.4636, 0.1481], ["N", "2a", 0.123, 0.4583, 0.7323], ["N", "2a", 0.331, 0.9769, 0.6757]], "relaxed_in": "r²SCAN+rVV10", "starting_structure": "a measured one from the Crystallography Open Database"}, "values": {"filled_shells": {"C 2p": {"electrons_per_atom": 2.8, "centre_eV": -5.31, "lower_mark_eV": -9.6, "upper_mark_eV": -2.0}, "H 1s": {"electrons_per_atom": 0.7, "centre_eV": -5.68, "lower_mark_eV": -9.8, "upper_mark_eV": -3.0}, "N 2p": {"electrons_per_atom": 3.4, "centre_eV": -4.36, "lower_mark_eV": -8.1, "upper_mark_eV": -1.8}}, "shares_within_0.3_eV_of_the_valence_band_top_percent": {"C 2p": 63, "N 2p": 34, "H 1s": 1, "the rest": 1}, "shares_within_0.3_eV_of_the_conduction_band_bottom_percent": {"C 2p": 78, "N 2p": 18, "the rest": 3}, "shares_of_the_highest_filled_state_percent": {"C 2p": 64, "N 2p": 34, "H 1s": 1, "the rest": 1}, "shares_of_the_lowest_empty_state_percent": {"C 2p": 74, "N 2p": 22, "the rest": 3}}, "ground_state": {"method": "r²SCAN+rVV10", "program": "our DFT code", "energy_above_hull_meV_per_atom": 197, "magnetic_order": "none"}, "notes_on_the_results": {"notes": ["The remaining notes are on the crystal's structure and ground state.", "In our tests on crystals of molecules, so narrow a gap in r²SCAN+rVV10 was typically 25 to 40% narrower than HSE06's, which may itself be too narrow."]}, "run_times": {"this_property": ["Our DFT code, r²SCAN+rVV10 single point with density of states (80 atoms, 36 k-points, 288-point k-mesh for the density of states): 8.5 min on 16 vCPUs (Intel Xeon)."]}}